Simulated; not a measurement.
{"formula": "Ni2FeGe", "space_group": "P4/mmm", "property": "orbital make-up of the electronic states", "method": {"name": "r²SCAN, with Löwdin's projections of the states", "program": "our DFT code", "known_error": "In our tests on 61 crystals, our DFT code and VASP agreed within 0.05 eV on a centre and 1 point on a share nine times in ten, but another choice of orbitals often changes a share by 10 to 60% of itself, and typically moves a centre by 0.1 eV, or by 0.3 for an early metal's d and 0.7 for a metal's p."}, "notes": ["Our DFT code projects the states on free atoms' orbitals, made orthogonal by Löwdin's method, and our own script averages over energy, so counts and shares are approximate.", "A shell's centre is the mean energy of the middle 80% of its filled states, over all its element's atoms, and its marks are the means around their 10% and 90% points. Its count includes its share of the bonds, so a formally empty shell has one too.", "Energies are from the Fermi level, and states are counted down to −12 eV, or −17 for Ge 4s and Ge 4p. A shell may have gaps between its marks, so its centre is a mean and needn't be a level. Weight in a distant band can pull a mark far out, and the centre too.", "Densities of states are of both spins, and are converged to about 5%, except beside narrow peaks and in dips. Those at the Fermi level are averaged over about 0.1 eV, so beside a steep edge they take in its tail.", "The rest of the states lies in shells that aren't named, such as most elements' outer s, or in no orbital, as between the atoms. Most metals' empty p shells aren't projected on, so their neighbours' counts and shares take in part of that weight.", "The remaining notes are on the crystal's structure and ground state.", "r²SCAN puts the magnetic metals Cr, Fe and Co too low in energy beside many of their compounds, so one that has been made can seem unstable, most of all where that element is among its competing phases.", "r²SCAN can give a metal moments that are too large, or that the real one lacks, and can choose the wrong order."], "values": {"filled_shells": {"Ni 3d": {"electrons_per_atom": 8.9, "centre_eV": -2.14, "lower_mark_eV": -4.1, "upper_mark_eV": -0.9}, "Fe 3d": {"electrons_per_atom": 6.7, "centre_eV": -3.24, "lower_mark_eV": -5.2, "upper_mark_eV": -0.8}, "Ge 4s": {"electrons_per_atom": 1.5, "centre_eV": -9.85, "lower_mark_eV": -11.7, "upper_mark_eV": -3.5}, "Ge 4p": {"electrons_per_atom": 3.2, "centre_eV": -4.82, "lower_mark_eV": -7.3, "upper_mark_eV": -1.6}}, "states_at_the_fermi_level_per_eV_per_atom": 0.34, "mean_states_per_eV_per_atom_in_ranges_from_the_fermi_level": {"−1.5 to 0 eV": 1.31, "−0.3 to 0 eV": 0.58, "0 to 0.3 eV": 0.42, "0 to 1.5 eV": 0.69}, "shares_at_the_fermi_level_percent": {"Ni 3d": 58, "Fe 3d": 30, "Ge 4p": 7, "Ge 4s": 1, "the rest": 4}, "states_at_the_fermi_level_per_eV_per_atom_of_its_element": {"Ni 3d": 0.4, "Fe 3d": 0.42, "Ge 4s": 0.009, "Ge 4p": 0.1}}, "structure": {"cell": {"a": 3.584, "c": 3.596}, "sites": [["Ni", "2e", 0, 0.5, 0.5], ["Fe", "1a", 0, 0, 0], ["Ge", "1c", 0.5, 0.5, 0]], "relaxed_in": "r²SCAN", "starting_structure": "a calculated one from the Alexandria database"}, "ground_state": {"method": "r²SCAN", "program": "our DFT code", "energy_above_hull_meV_per_atom": 62, "magnetic_order": "antiferromagnetic"}, "notes_on_the_results": {"notes": ["Within 1.5 eV of the Fermi level the density of states, per eV and atom and averaged over about 0.1 eV, is highest (3.02) at −1.45 eV. It stays above half of that from −1.83 to −1.07 eV, which reaches beyond those 1.5 eV. Within 1.5 eV of the Fermi level it is lowest (0.32) at +0.05 eV."]}, "run_times": {"this_property": ["Our DFT code, r²SCAN single point with density of states (8 atoms, 500 k-points, 2,916-point k-mesh for the density of states, spin-polarised): 19 s on 16 vCPUs (AMD EPYC)."]}}